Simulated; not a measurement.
{"formula": "RhV2S4", "space_group": "C2/m", "property": "magnetic ground state among collinear orders", "method": {"name": "r²SCAN", "program": "dft", "known_error": "On metals of V to Ni other than oxides and halides in our tests, it told rightly whether a magnet has a net moment or is an antiferromagnet in 82 of 96, made strong magnets' net moments 14% too large on average, and gave moments to 13 of 22 that have no magnetic order. Its competing phases and elements may have used any of our builds. Put on one zero, their energies agreed within 0.13 meV per atom in nine of ten, but about one magnetic run in fifty ended in another state."}, "notes": ["The moments are spins alone, and a site's is that within a sphere whose radius is about 0.4 of its atom's shortest bond.", "Plain r²SCAN's moments in the antiferromagnetic metals that we tested were about right where the measured ones are large, but 1 to 2 μB too high where those are about 2 μB or less. Plain r²SCAN also gives moments, small or large, to many metals that have no magnetic order.", "Without a U, r²SCAN can turn an insulating sulfide or selenide with moments into a metal, as r²SCAN did GaV₄S₈ in our tests, though most such metals had no gap in HSE06 either."], "caution": "Some of these results are doubtful; see the notes after them.", "values": {"magnetic_order": "antiferromagnetic", "kind_of_order_is_decided_in_this_method": true, "net_moment_μB_per_formula_unit": 0.0, "site_moments_μB": {"Rh": [0.04, -0.04], "V": [1.56, -1.56]}, "list_of_orders": [{"order": "the ground state's order (spins opposed in half of the V–V pairs at 3.05 Å, all at 5.26 Å and none at 5.87 Å)", "energy_meV_per_magnetic_atom": -123}, {"order": "spins opposed in half of the V–V pairs at 3.05 Å, none at 5.26 Å and none at 5.87 Å", "energy_meV_per_magnetic_atom": -109}, {"order": "spins opposed in half of the V–V pairs at 3.05 Å, all at 5.26 Å and all at 5.87 Å", "energy_meV_per_magnetic_atom": -108}, {"order": "spins opposed in all of the V–V pairs at 3.05 Å, all at 5.26 Å and none at 5.87 Å", "energy_meV_per_magnetic_atom": -74}, {"order": "parallel spins", "energy_meV_per_magnetic_atom": 0}]}, "structure": {"cell": {"a": 12.299, "b": 3.403, "c": 5.955, "beta": 115.83}, "sites": [["Rh", "2a", 0, 0, 0], ["V", "4i", 0.2628, 0, 0.3006], ["S", "4i", 0.113, 0, 0.4448], ["S", "4i", 0.3643, 0, 0.0212]], "relaxed_in": "r²SCAN", "starting_structure": "a calculated one, made by putting other elements into a structure from the Materials Project or the Crystallography Open Database and relaxing it with the learned potential PET-OMat"}, "ground_state": {"method": "r²SCAN", "program": "dft", "energy_above_hull_meV_per_atom": 43}, "notes_on_the_results": {"notes": ["By their coarse meshes of k-points, the list's energies can be several meV off.", "Spins are opposed in half of the V–V pairs at 3.05 Å and in all at 3.40 Å. The spins form (110) layers 1.5 to 1.7 Å apart, two up and two down.", "This is the lowest state found from 23 collinear starts. The list's distances and energies, per V, are from rougher runs with fewer k-points, on one structure close to the final one. With the two compared states relaxed and with the full k-points, this state lies 112 meV per V below parallel spins. The list leaves out further states, from −26 up.", "By our own fit to the orders' energies, the couplings compete. So a non-collinear order, which this search leaves out, is likely to be lower.", "Parallel spins gain 83 meV per V over the state without moments, to which they first led, when they are relaxed from the opposed order's symmetrised structure and larger moments. That shifts atoms by up to 0.11 Å, and the gain includes any tilts or other moves that come with it. The comparison of the orders is with that state.", "In its magnetic order, a distortion strains the crystal by up to 0.2% and shifts atoms by up to 0.02 Å, which is averaged out in the structure that is given. Before that averaging, V has 6 S at 2.32 to 2.55 Å."]}}